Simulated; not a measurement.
{"formula": "CsKUS3", "space_group": "C2/c", "property": "band gap", "method": {"name": "HSE06, without phonons or spin–orbit coupling", "program": "dft", "known_error": "We have no test on such magnets, and in our tests on four magnetic dioxides of actinides HSE06 missed the measured gap by 0.3 eV on average."}, "notes": ["The least direct gap is taken within one spin.", "HSE06's band edges were sought on its k-mesh, at points where the ground state's bands lie at or near their edges, and where its own levels pointed to a narrower gap. So a place that symmetry doesn't fix is usually taken from those bands, and is only rough.", "Spin–orbit coupling, which is left out, splits a partly filled f shell, and may change this gap markedly.", "Coordinates of k are in the reciprocal axes of the conventional cell.", "The remaining notes are on the crystal's structure and ground state.", "A partly filled 5f shell has several states in r²SCAN, and a calculation can end in one that is up to 0.1 eV per atom above the lowest, with another gap and another ranking of the magnetic orders.", "The ground state's moments on uranium are the spins alone, without the orbital moments that spin–orbit coupling brings. The real moments on uranium, and their order, may be quite different, or they may vanish.", "r²SCAN puts the filled 5f levels of uranium too high and the empty ones too low, so the real gap may be much wider than r²SCAN's.", "r²SCAN+rVV10 can choose the wrong magnetic order, or give one to a crystal that really has none."], "caution": "The crystal's structure or ground state is in some doubt; see the notes after the results.", "values": {"band_gap_eV": 2.54, "gap_type": "indirect, but nearly direct", "valence_top_at": "zone-boundary point k = (0.5, 0.5, 0)", "conduction_bottom_at": "near k = (0.33, 1, −0.33)", "least_direct_gap_eV": 2.56, "least_direct_gap_at": "zone-boundary point k = (0.5, 0.5, 0)", "band_gap_with_spin_orbit_eV": null}, "structure": {"cell": {"a": 7.43, "b": 15.386, "c": 7.268, "beta": 104.44}, "sites": [["Cs", "4e", 0, 0.2537, 0.25], ["K", "4e", 0, 0.5828, 0.25], ["U", "4e", 0, 0.9449, 0.25], ["S", "4e", 0, 0.7808, 0.25], ["S", "8f", 0.2183, 0.0503, 0.5026]], "relaxed_in": "r²SCAN+rVV10", "starting_structure": "a calculated one from the Alexandria database"}, "ground_state": {"method": "r²SCAN+rVV10", "program": "dft", "energy_above_hull_meV_per_atom": 87, "band_gap_eV": 0.69, "band_gap_with_spin_orbit_eV": 0.58, "magnetic_order": "ferromagnetic", "kind_of_order_is_decided_in_this_method": false}, "notes_on_the_results": {"notes": ["Both edges belong to the majority spin.", "HSE06 with spin–orbit coupling isn't set up here for magnets. The change that the coupling makes in r²SCAN+rVV10 would leave a gap of 2.42 eV, but what it does to this partly filled shell there needn't hold in HSE06.", "The remaining notes are on the crystal's structure and ground state.", "The magnetic order is undecided, since the lowest states are too close to rank with confidence."]}, "run_times": {"this_property": ["HSE06 single point with band energies (12 atoms, 3×3×3 k-mesh, bands at 8 k-points, spin-polarised): 44 min on 16 vCPUs (Intel Xeon).", "PBEsol+U single point, 3 runs (12 atoms, 8 k-points, spin-polarised): 22 s to 1.7 min each on 4 vCPUs (Intel Xeon), summing to 2.8 min.", "PBEsol+U search for the lowest filling of the orbitals (12 atoms, 8 k-points, spin-polarised, light settings): 99 s on 4 vCPUs (Intel Xeon).", "HSE06 single point with band energies, with its SCF unconverged, 2 runs (12 atoms, 3×3×3 k-mesh, bands at 8 k-points, spin-polarised): 1.8 to 6.7 min each on 16 vCPUs (Intel Xeon).", "Together these used 14 vCPU-hours."]}}